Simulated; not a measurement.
{"formula": "BaSnN2", "space_group": "I-42d", "property": "band gap under pressure", "method": {"name": "r²SCAN, from cells of slightly less and more volume with the shape and atoms relaxed, at 0 K", "program": "dft", "known_error": "In our tests of r²SCAN on nine mostly stiff crystals without moments, the gap's dE/d ln V was on average 1.0 eV from the measured one and its dE/dP 7 meV per GPa, though a soft crystal's error per GPa can be many times that."}, "notes": ["The slopes leave out spin–orbit coupling, which can change them.", "The remaining notes are on the crystal's structure and ground state.", "The gap in r²SCAN is typically 20 to 30% too narrow, by our tests."], "values": {"gap_slope_with_pressure_meV_per_GPa": 37.6, "gap_slope_with_log_volume_eV": -2.99, "least_direct_gap_slope_with_log_volume_eV": -2.23, "hydrostatic_bulk_modulus_GPa": 79.5}, "structure": {"cell": {"a": 6.135, "c": 7.884}, "sites": [["Ba", "4a", 0, 0, 0], ["Sn", "4b", 0, 0, 0.5], ["N", "8d", 0.3362, 0.25, 0.125]], "relaxed_in": "r²SCAN", "starting_structure": "a calculated one from the Alexandria database"}, "ground_state": {"method": "r²SCAN", "program": "dft", "energy_above_hull_meV_per_atom": 82, "band_gap_eV": 1.92, "band_gap_with_spin_orbit_eV": 1.91, "magnetic_order": "none"}, "notes_on_the_results": {"notes": ["With 2% less and more volume (steps of 0.02 in ln V), and the shape and atoms relaxed, the pressure changes by +1.66 and −1.52 GPa, which is a bulk modulus of 79.5 GPa. Each 1% of volume changes a by 0.09% and c by 0.82%.", "The r²SCAN gap changes by +59 meV when squeezed and by −60 meV when stretched, so dE/d ln V is −2.99 eV and dE/dP is 37.6 meV per GPa.", "The least direct gap changes by +44 meV when squeezed and by −45 meV when stretched, so its dE/d ln V is −2.23 eV and its dE/dP is 28.1 meV per GPa."]}, "run_times": {"this_property": ["r²SCAN relaxation in a fixed cell, 5 runs (8 atoms, 7×7×7 k-mesh): from 14 s (1 step) to 26 s (3 steps) on 4 vCPUs (AMD EPYC), summing to 92 s.", "r²SCAN single point with band energies, 3 runs (8 atoms, 75 k-points, bands at 38 k-points): 10 to 11 s each on 4 vCPUs (AMD EPYC), summing to 32 s.", "Together these used 8.3 vCPU-minutes."]}}